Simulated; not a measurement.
{"formula": "LaAg2Al2", "space_group": "P4/nmm", "property": "relaxed structure and formation energy", "method": {"name": "r²SCAN", "program": "dft", "known_error": "On alloys and other crystals with few anions or none in our tests, it missed measured formation enthalpies by 0.05 eV per atom and volumes by 1.5% on average. Its competing phases and elements may have used one too. Put on one zero, their energies agreed within 0.13 meV per atom in nine of ten, but about one magnetic run in fifty ended in another state."}, "notes": ["A learned potential took the relaxation's first steps, and DFT finished it. No distortion of lower symmetry was looked for, except any that an order of spins or orbitals brings, so the crystal may be unstable against one.", "The hull is built from a list of measured and predicted phases of these elements, in the same method. Most of those were relaxed by a learned potential and then loosely by DFT, which in a few left the potential's cell as it was.", "In our tests the cohesive energies of 22 transition metals missed by 0.4 eV per atom on average, and a compound carries its elements' errors in proportion.", "The states at the Fermi level are averaged over about 0.1 eV.", "A label such as Ag1 counts that element's sites, in the structure's order.", "The formation energy is relative to double hcp La, fcc Ag and fcc Al.", "Our list of phases has no other structure of this formula, so none was compared."], "structure": {"origin_choice": 2, "cell": {"a": 4.447, "c": 10.792}, "sites": [["La", "2c", 0.25, 0.25, 0.2509], ["Ag", "2a", 0.75, 0.25, 0], ["Ag", "2c", 0.25, 0.25, 0.6298], ["Al", "2b", 0.75, 0.25, 0.5], ["Al", "2c", 0.25, 0.25, 0.8687]], "relaxed_in": "r²SCAN", "before_relaxation": {"source": "a calculated one from the Alexandria database", "space_group": "P4/nmm", "origin_choice": 2, "cell": {"a": 4.474, "c": 10.803}, "sites": [["La", "2c", 0.25, 0.25, 0.2495], ["Ag", "2a", 0.75, 0.25, 0], ["Ag", "2c", 0.25, 0.25, 0.63], ["Al", "2b", 0.75, 0.25, 0.5], ["Al", "2c", 0.25, 0.25, 0.8677]]}}, "values": {"formation_energy_eV_per_atom": -0.378, "energy_above_hull_meV_per_atom": 25, "cohesive_energy_eV_per_atom": 3.75, "band_gap_eV": 0.0, "states_at_fermi_level_per_eV_per_atom": 0.61, "unenhanced_sommerfeld_coefficient_mJ_per_K2_per_mol_of_atoms": 1.43, "density_g_per_cm3": 6.36, "volume_Å3_per_atom": 21.35, "magnetic_order": "none", "dimensions_of_bonding": 3, "is_polar": false, "nearest_neighbours_Å": {"Ag–Al": 2.58, "La–Ag": 3.4}, "neighbours": {"La": "8 Ag (4 at 3.40 and 4 at 3.50 Å) and 8 Al (4 at 3.40 and 4 at 3.49 Å)", "Ag1": "4 Al at 2.64 Å, 4 Ag at 3.14 Å and 4 La at 3.50 Å [distorted cuboctahedron]", "Ag2": "5 Al (1 at 2.58 and 4 at 2.63 Å) and 4 La at 3.40 Å", "Al1": "4 Ag at 2.63 Å, 4 Al at 3.14 Å and 4 La at 3.49 Å", "Al2": "5 Ag (1 at 2.58 and 4 at 2.64 Å) and 4 La at 3.40 Å"}, "lowest_mixture_of_other_formulas": [{"formula": "La2Ag5Al5", "space_group": "Pmmm", "share_of_atoms": 0.8, "formation_energy_eV_per_atom": -0.394, "structure_is_from": "Alexandria"}, {"formula": "LaAgAl", "space_group": "Imm2", "share_of_atoms": 0.2, "formation_energy_eV_per_atom": -0.439, "structure_is_by_analogy": true}], "energy_above_that_mixture_meV_per_atom": 25}, "notes_on_the_results": {"notes": ["The relaxed crystal is itself among the listed phases, one from Alexandria.", "No lower state came from starting with parallel or opposed spins."]}, "run_times": {"relaxation_and_ground_state": ["The learned potential PET-MAD, first guess at the structure, which DFT may not use (10 atoms): 14 s on 4 vCPUs (AMD EPYC).", "r²SCAN single point, 9 runs: from 12 s (10 atoms, 144 k-points, light settings) to 37 s (20 atoms, 72 k-points, spin-polarised, light settings) on 4 vCPUs (AMD EPYC), summing to 3.1 min.", "r²SCAN single point, 2 runs (20 atoms, 72 k-points, spin-polarised, light settings): 15 to 17 s each on 16 vCPUs (AMD EPYC).", "r²SCAN relaxation (10 atoms, 196 k-points, 5 steps): 12 s on 16 vCPUs (AMD EPYC).", "r²SCAN single point with band energies (10 atoms, 200 k-points, bands at 121 k-points): 9 s on 16 vCPUs (AMD EPYC).", "Together these used 27 vCPU-minutes."]}}